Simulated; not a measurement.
{"formula": "Co3Pd", "space_group": "Pm-3m", "property": "relaxed structure and formation energy", "method": {"name": "r²SCAN", "program": "dft", "known_error": "On magnetic metals in our tests, it missed measured formation enthalpies by 0.08 eV per atom and volumes by 2% on average. Its competing phases and elements may have used any of our builds. Put on one zero, their energies agreed within 0.13 meV per atom in nine of ten, but about one magnetic run in fifty ended in another state."}, "notes": ["A learned potential took the relaxation's first steps, and DFT finished it. No distortion of lower symmetry was looked for, except any that an order of spins or orbitals brings, so the crystal may be unstable against one.", "The hull is built from a list of measured and predicted phases of these elements, in the same method. Most of those were relaxed by a learned potential and then loosely by DFT, which in a few left the potential's cell as it was.", "In our tests the cohesive energies of 22 transition metals missed by 0.4 eV per atom on average, and a compound carries its elements' errors in proportion.", "The states at the Fermi level are averaged over about 0.1 eV.", "The formation energy is relative to ferromagnetic fcc Co (lower in r²SCAN than its usual form) and fcc Pd (ferromagnetic in r²SCAN, unlike the real metal; the moments lower that metal by about 10 meV per Pd atom).", "r²SCAN puts the magnetic metals Cr, Fe and Co too low in energy beside many of their compounds, so one that has been made can seem unstable, most of all where that element is among its competing phases. In our tests, the formation energies of CoSb, Co₂P, Zr₂Co, HfCo₂, FeGe, FeSi and Cr₃Si lay about 0.1 to 0.2 eV per atom above measured ones, but those of Pt's alloys with Cr or Fe (CrPt₃, FePt, FePt₃ and Fe₃Pt) lay about as far below.", "r²SCAN can give a metal moments that are too large, or that the real one lacks, and can choose the wrong order."], "structure": {"cell": {"a": 3.635}, "sites": [["Co", "3c", 0, 0.5, 0.5], ["Pd", "1a", 0, 0, 0]], "relaxed_in": "r²SCAN", "before_relaxation": {"source": "a calculated one from the Alexandria database", "space_group": "Pm-3m", "cell": {"a": 3.657}, "sites": [["Co", "3c", 0, 0.5, 0.5], ["Pd", "1a", 0, 0, 0]]}}, "values": {"formation_energy_eV_per_atom": 0.047, "energy_above_hull_meV_per_atom": 56, "cohesive_energy_eV_per_atom": 4.52, "band_gap_eV": 0.0, "states_at_fermi_level_per_eV_per_atom": 0.73, "unenhanced_sommerfeld_coefficient_mJ_per_K2_per_mol_of_atoms": 1.72, "density_g_per_cm3": 9.79, "volume_Å3_per_atom": 12.0, "magnetic_order": "ferromagnetic", "kind_of_order_is_decided_in_this_method": true, "net_moment_μB_per_formula_unit": 6.1, "dimensions_of_bonding": 3, "is_polar": false, "nearest_neighbours_Å": {"Co–Co": 2.57, "Co–Pd": 2.57}, "neighbours": {"Co": "8 Co at 2.57 Å and 4 Pd at 2.57 Å [cuboctahedron]", "Pd": "12 Co at 2.57 Å [cuboctahedron]"}, "shortest_distances_of_other_pairs_Å": {"Pd–Pd": 3.63}, "lowest_mixture_of_other_formulas": [{"formula": "Co", "share_of_atoms": 0.625}, {"formula": "CoPd2", "space_group": "I4/mmm", "share_of_atoms": 0.375, "formation_energy_eV_per_atom": -0.025, "structure_is_from": "Alexandria"}], "energy_above_that_mixture_meV_per_atom": 56}, "notes_on_the_results": {"notes": ["Another structure of this formula, one built by analogy with a form of Co₃Pt, in space group P6_3/mmc, lies 32 meV per atom below the crystal. That structure has a formation energy of 0.015 eV per atom and 11.9 Å³ per atom, and is listed with 8 atoms in its primitive cell. On its own mesh of k-points, that structure's gap is zero in r²SCAN.", "The relaxed crystal is itself among the listed phases, one built by analogy with a form of Co₃Ni."]}, "run_times": {"relaxation_and_ground_state": ["The learned potential PET-OMat, first guess at the structure, which DFT may not use (4 atoms): 11 s on 4 vCPUs (AMD EPYC).", "r²SCAN single point, 11 runs: from 5 s (4 atoms, 686 k-points, light settings) to 37 s (8 atoms, 432 k-points, spin-polarised, light settings) on 4 vCPUs (AMD EPYC), summing to 2.6 min.", "r²SCAN single point, 2 runs (16 atoms, spin-polarised): 9 s (256 k-points, light settings) and 16 s (500 k-points) on 16 vCPUs (AMD EPYC).", "r²SCAN relaxation (4 atoms, 864 k-points, spin-polarised, 5 steps): 14 s on 4 vCPUs (AMD EPYC).", "r²SCAN relaxation, 4 runs (spin-polarised): from 11 s (4 atoms, 4,394 k-points, 4 steps) to 36 s (16 atoms, 242 k-points, 10 steps) on 16 vCPUs (AMD EPYC), summing to 73 s.", "r²SCAN single point with band energies (4 atoms, 4,394 k-points, bands at 176 k-points, spin-polarised): 19 s on 4 vCPUs (AMD EPYC).", "Together these used 39 vCPU-minutes."]}}